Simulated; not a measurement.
{"material": "amorphous As₄₄Te₅₆", "family": "selector and phase-change alloys", "design": {"base": "Te", "second": "As", "second_percent": 44, "third": null, "third_percent": 0, "fourth": null, "fourth_percent": 0}, "nominal_atomic_percent": {"As": 44.0, "Te": 56.0}, "method": "One cell of this glass, which learned potentials quenched from the melt and DFT then relaxed. One cell's values scatter about the glass's. The melts were cooled under a load, which was chosen to bring six trial glasses near their measured densities. So fast a quench leaves more disorder than a real glass has, and the composition may really crystallise or unmix. VASP then calculated the cells in r²SCAN+rVV10 at one k-point, without spin. A cell counts as relaxed if no force is over 0.15 eV/Å. A learned potential proposes how the ions follow a strain or a field, and directions in which it slides are pinned. That can leave one cell's modulus a fifth too high. The moduli are Voigt's averages, an upper bound. Neighbours are counted within 0.4 Å of the sum of their covalent radii but not across four-membered rings, and their means are over the atoms. The mean bond length averages each kind of bond's median. The formation energy is from the elements' crystals and molecules, whose runs had their own cutoff and k-meshes, with no correction. The electrons' responses are plain r²SCAN's. The spectrum is of independent electrons on a finer mesh, with the empty bands raised by HSE06's shift. Tauc's line is fitted where α is 100,000 to 400,000 per cm. The index is at 1550 nm, from that spectrum alone. The index leaves out the defects' absorption, below the Tauc gap or under 0.25 eV in r²SCAN. A nearly gapless cell's index can be a fifth from the others'.", "check_against_measurements": {"summary": "Against measurements on chalcogenide films and glasses, this method's mean error, and its root-mean-square error in a change, were: density 3% low and 4% (32 cases, and 1 with no value); Young's modulus 14% low and 20% (32 cases); index 7% high and 11% (18 cases); dielectric constant κ 4% high and 24% (8 cases, and 2 with no value); Tauc gap 22% low and 29% (27 cases). Over amorphous materials of all sorts, they were 1% high and 2% for 50 bond lengths, and 1% high and 13% for 53 coordination numbers. Between like materials the Tauc gap did no better than predicting no change. There were too few cases to judge dielectric constant κ. No formation energy or thermal conductivity was compared.", "properties": {"density": {"bar": "met", "least_change_taken_as_resolved": "10%"}, "Young's modulus": {"bar": "missed, with an error in a change of 20%, against a bar of 13% and 44% for predicting no change", "least_change_taken_as_resolved": "22%"}, "refractive index": {"bar": "missed, with an error in a change of 11%, against a bar of 3.5% and 22% for predicting no change", "least_change_taken_as_resolved": "13%"}, "mean bond length": {"bar": "missed, with an error in a change of 2.7% among films, against a bar of 2% and 22% for predicting no change", "least_change_taken_as_resolved": "4%"}, "mean coordination number": {"bar": "missed, with an error in a change of 13% (15% among films), against a bar of 10% and 69% for predicting no change", "least_change_taken_as_resolved": "17%"}}, "failed": {"Tauc gap, between like materials": "an error in a change of 29%, against a bar of 9% and 24% for predicting no change"}}, "atoms_in_the_cell": {"As": 44, "Te": 56}, "density_g_per_cm3": 5.395, "youngs_modulus_gpa": 20.658, "mean_coordination": 2.54, "mean_bond_length_angstrom": 2.653, "formation_energy_ev_per_atom": 0.126, "refractive_index": 4.606, "tauc_gap_ev": 0.658, "bulk_modulus_gpa": 16.205, "shear_modulus_gpa": 8.022, "hse06_gap_between_levels_at_gamma_ev": 0.609, "failures": ["It gave no response to a field. The electrons didn't reach self-consistency."], "structure_from_the_learned_potential": {"cubic_cell_side_angstrom": 14.547, "positions_angstrom": {"As": [[10.245, 10.283, 8.576], [5.306, 12.814, 12.77], [12.648, 7.827, 10.699], [12.191, 7.235, 8.349], [11.066, 3.364, 2.7], [1.985, 13.803, 8.451], [5.782, 5.983, 5.976], [4.982, 7.52, 7.736], [3.202, 12.099, 7.093], [13.378, 5.501, 2.045], [9.78, 14.206, 8.632], [9.58, 5.228, 3.408], [2.605, 0.702, 0.066], [11.059, 1.508, 11.381], [2.101, 11.757, 14.04], [10.915, 12.425, 11.597], [10.075, 9.818, 2.978], [2.358, 13.778, 12.606], [8.979, 11.531, 10.314], [14.076, 7.807, 4.89], [7.862, 13.039, 1.548], [0.607, 5.145, 10.106], [3.87, 1.748, 11.203], [7.762, 3.639, 4.141], [0.283, 0.787, 5.544], [3.629, 2.629, 13.508], [12.013, 5.584, 11.576], [11.244, 6.547, 13.724], [13.699, 10.043, 3.925], [8.858, 3.444, 6.382], [5.538, 12.943, 4.665], [10.89, 9.028, 13.346], [12.266, 9.093, 2.106], [1.194, 11.869, 5.668], [2.816, 10.249, 8.683], [12.113, 7.05, 3.542], [0.971, 6.386, 2.882], [12.92, 0.332, 4.096], [8.068, 6.107, 13.038], [11.827, 14.077, 9.993], [3.358, 10.233, 3.679], [10.554, 5.148, 5.701], [6.987, 11.476, 3.272], [14.431, 13.456, 7.103]], "Te": [[6.355, 9.711, 7.261], [2.939, 4.949, 8.788], [10.286, 12.436, 2.52], [5.826, 3.91, 1.58], [6.237, 7.546, 11.767], [2.534, 5.11, 1.154], [1.172, 4.605, 4.834], [0.105, 2.016, 11.025], [10.787, 3.367, 0.087], [0.703, 7.653, 10.853], [3.981, 6.124, 12.5], [7.236, 4.887, 7.79], [13.777, 6.826, 14.362], [9.813, 2.265, 9.195], [1.117, 10.079, 2.153], [9.224, 8.998, 11.285], [9.126, 1.622, 3.243], [7.843, 3.62, 12.178], [11.63, 0.678, 0.26], [6.601, 1.987, 14.228], [2.252, 13.611, 3.98], [3.586, 10.133, 12.651], [12.438, 2.148, 5.972], [2.505, 2.802, 3.202], [9.847, 11.277, 6.149], [5.159, 3.93, 10.503], [7.144, 13.368, 6.754], [9.801, 5.458, 10.194], [3.801, 7.676, 3.917], [14.361, 10.761, 13.103], [1.015, 3.439, 13.273], [9.571, 7.492, 6.385], [6.21, 0.467, 11.415], [5.174, 10.24, 1.761], [14.329, 14.058, 12.165], [7.465, 11.597, 13.85], [12.43, 11.924, 0.328], [5.239, 10.714, 9.655], [9.393, 14.42, 12.684], [3.083, 7.872, 14.538], [5.86, 0.778, 3.597], [13.614, 9.172, 7.226], [2.007, 2.667, 7.611], [7.409, 7.721, 4.696], [0.159, 13.032, 2.017], [12.601, 11.069, 9.358], [13.65, 5.115, 7.925], [4.688, 13.73, 0.625], [2.705, 7.965, 6.462], [1.346, 11.889, 10.15], [5.397, 0.609, 7.899], [13.937, 1.401, 1.893], [4.262, 2.018, 5.65], [10.863, 13.909, 6.276], [8.993, 9.016, 0.703], [7.339, 6.153, 1.049]]}}, "structure_relaxed_by_dft": {"cubic_cell_side_angstrom": 14.758, "positions_angstrom": {"As": [[10.274, 10.505, 8.677], [5.452, 13.144, 13.058], [12.881, 7.977, 10.869], [12.366, 7.429, 8.491], [11.442, 3.419, 2.665], [2.182, 13.949, 8.554], [5.842, 6.043, 6.113], [5.133, 7.588, 7.943], [3.39, 12.212, 7.177], [13.516, 5.65, 2.012], [9.935, 14.669, 8.682], [9.87, 5.266, 3.374], [2.569, 0.658, 0.063], [11.145, 1.65, 11.481], [1.985, 11.901, 14.262], [10.96, 12.782, 11.843], [10.158, 9.886, 2.974], [2.355, 13.948, 12.819], [9.122, 11.668, 10.59], [14.258, 7.805, 4.839], [7.837, 13.159, 1.774], [0.585, 5.179, 10.161], [3.703, 1.614, 11.284], [8.102, 3.558, 3.948], [0.409, 0.707, 5.604], [3.424, 2.617, 13.579], [12.184, 5.723, 11.709], [11.408, 6.68, 13.863], [13.952, 10.105, 3.95], [8.903, 3.375, 6.405], [5.601, 13.213, 4.833], [11.049, 9.175, 13.566], [12.42, 9.251, 2.135], [1.392, 12.011, 5.717], [2.923, 10.374, 8.783], [12.231, 7.141, 3.544], [0.875, 6.574, 2.97], [13.203, 0.19, 4.201], [8.221, 6.29, 13.361], [11.893, 14.419, 10.15], [3.402, 10.231, 3.78], [10.662, 5.078, 5.734], [6.949, 11.566, 3.471], [0.098, 13.584, 7.188]], "Te": [[6.489, 9.792, 7.374], [2.951, 4.941, 8.792], [10.246, 12.553, 2.658], [6.103, 3.963, 1.901], [6.334, 7.613, 12.019], [2.636, 4.786, 1.163], [1.065, 4.84, 4.932], [0.179, 2.058, 11.101], [11.198, 3.353, 0.047], [0.718, 7.672, 10.886], [4.044, 6.25, 12.755], [7.264, 4.748, 7.872], [13.916, 6.995, 14.558], [10.23, 2.518, 9.096], [1.197, 10.191, 2.188], [9.389, 9.184, 11.517], [9.557, 1.575, 3.17], [8.18, 3.891, 12.307], [11.831, 0.603, 0.268], [6.668, 2.285, 14.368], [2.48, 13.688, 3.928], [3.138, 10.135, 12.68], [12.862, 2.115, 5.993], [2.39, 2.978, 3.252], [9.824, 11.618, 6.313], [4.876, 3.91, 10.603], [7.195, 13.537, 6.94], [9.912, 5.571, 10.386], [3.785, 7.647, 4.099], [14.401, 11.094, 13.402], [0.91, 3.489, 13.464], [9.708, 7.4, 6.527], [6.223, 0.68, 11.76], [5.164, 10.402, 1.845], [14.571, 14.287, 12.248], [7.533, 11.882, 14.147], [12.557, 12.1, 0.548], [5.353, 10.723, 9.776], [9.488, 0.006, 12.869], [3.156, 8.146, 14.679], [6.135, 0.787, 3.733], [13.747, 9.409, 7.388], [1.98, 2.703, 7.484], [7.557, 7.675, 4.837], [0.27, 13.181, 2.114], [12.716, 11.25, 9.244], [13.778, 5.292, 8.026], [4.775, 14.106, 0.642], [2.857, 8.118, 6.687], [1.462, 12.017, 10.263], [5.516, 0.772, 7.997], [14.131, 1.266, 1.955], [4.374, 2.0, 5.708], [11.113, 14.144, 6.42], [9.116, 9.17, 0.673], [7.34, 6.336, 1.138]]}}, "run_times": ["melt and quench on a learned NEP in LAMMPS, and an anneal on PET-MAD-S 1.6, 6 runs (100 atoms): 981 to 1,461 s each on 4 vCPUs (AMD EPYC).", "r²SCAN+rVV10 relaxation in VASP, 6 runs (100 atoms): 538 to 1,918 s each on 16 vCPUs (AMD EPYC, Intel Xeon).", "r²SCAN response to a field in VASP, with no result, 3 runs: 68 to 7,917 s each on 16 vCPUs (AMD EPYC, Intel Xeon).", "r²SCAN+rVV10 elastic constants in VASP, 6 runs (100 atoms): 1,079 to 1,540 s each on 16 vCPUs (AMD EPYC, Intel Xeon).", "HSE06 levels in VASP, 4 runs (100 atoms): 178 to 246 s each on 16 vCPUs (AMD EPYC).", "r²SCAN optical spectrum in VASP, 4 runs (100 atoms): 605 to 764 s each on 16 vCPUs (AMD EPYC, Intel Xeon).", "r²SCAN response to a field in VASP (100 atoms): 3,885 s on 16 vCPUs (AMD EPYC)."]}